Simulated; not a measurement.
{"formula": "La2Ni5Zn5", "space_group": "Pmmm", "property": "relaxed structure and formation energy", "method": {"name": "r²SCAN", "program": "dft", "known_error": "On alloys and other crystals with few anions or none in our tests, it missed measured formation enthalpies by 0.05 eV per atom and volumes by 1.5% on average. Its competing phases and elements may have used any of our builds. Put on one zero, their energies agreed within 0.13 meV per atom in nine of ten, but about one magnetic run in fifty ended in another state."}, "notes": ["A learned potential took the relaxation's first steps, and DFT finished it. No distortion of lower symmetry was looked for, except any that an order of spins or orbitals brings, so the crystal may be unstable against one.", "The hull is built from a list of measured and predicted phases of these elements, in the same method. Most of those were relaxed by a learned potential and then loosely by DFT, which in a few left the potential's cell as it was.", "In our tests the cohesive energies of 22 transition metals missed by 0.4 eV per atom on average, and a compound carries its elements' errors in proportion.", "The states at the Fermi level are averaged over about 0.1 eV.", "A label such as La1 counts that element's sites, in the structure's order.", "The formation energy is relative to double hcp La, ferromagnetic fcc Ni and hcp Zn.", "Our list of phases has no other structure of this formula, so none was compared."], "structure": {"cell": {"a": 4.039, "b": 5.217, "c": 8.956}, "sites": [["La", "1a", 0, 0, 0], ["La", "1g", 0, 0.5, 0.5], ["Ni", "1d", 0.5, 0, 0.5], ["Ni", "2q", 0, 0, 0.3412], ["Ni", "2r", 0, 0.5, 0.1659], ["Zn", "1f", 0.5, 0.5, 0], ["Zn", "4v", 0.5, 0.2461, 0.256]], "relaxed_in": "r²SCAN", "before_relaxation": {"source": "a calculated one from the Open Quantum Materials Database", "space_group": "Pmmm", "cell": {"a": 4.08, "b": 5.246, "c": 9.012}, "sites": [["La", "1a", 0, 0, 0], ["La", "1g", 0, 0.5, 0.5], ["Ni", "1d", 0.5, 0, 0.5], ["Ni", "2q", 0, 0, 0.3423], ["Ni", "2r", 0, 0.5, 0.1668], ["Zn", "1f", 0.5, 0.5, 0], ["Zn", "4v", 0.5, 0.2462, 0.2557]]}}, "values": {"formation_energy_eV_per_atom": -0.335, "energy_above_hull_meV_per_atom": 31, "cohesive_energy_eV_per_atom": 3.54, "band_gap_eV": 0.0, "states_at_fermi_level_per_eV_per_atom": 0.62, "unenhanced_sommerfeld_coefficient_mJ_per_K2_per_mol_of_atoms": 1.47, "density_g_per_cm3": 7.9, "volume_Å3_per_atom": 15.73, "magnetic_order": "none", "dimensions_of_bonding": 3, "is_polar": false, "nearest_neighbours_Å": {"Ni–Ni": 2.47, "Ni–Zn": 2.51, "La–Ni": 2.97}, "neighbours": {"La1": "6 Ni (4 at 3.00 and 2 at 3.06 Å), 12 Zn (4 at 3.30 and 8 at 3.31 Å) and 2 La at 4.04 Å", "La2": "10 Ni (4 at 2.97, 2 at 2.99 and 4 at 3.30 Å), 8 Zn at 3.26 Å and 2 La at 4.04 Å", "Ni1": "4 Ni at 2.47 Å, 4 Zn at 2.53 Å and 4 La at 3.30 Å [icosahedron]", "Ni2": "5 Ni (2 at 2.47, 1 at 2.85 and 2 at 3.04 Å), 4 Zn at 2.51 Å and 3 La (2 at 2.97 and 1 at 3.06 Å)", "Ni3": "6 Zn (2 at 2.51 and 4 at 2.55 Å), 3 Ni (1 at 2.97 and 2 at 3.04 Å) and 3 La (1 at 2.99 and 2 at 3.00 Å)", "Zn1": "4 Ni at 2.51 Å, 4 Zn at 2.65 Å and 4 La at 3.30 Å [icosahedron]", "Zn2": "5 Ni (2 at 2.51, 1 at 2.53 and 2 at 2.55 Å), 3 Zn (1 at 2.57 and 2 at 2.65 Å) and 4 La (2 at 3.26 and 2 at 3.31 Å) [icosahedron]"}, "lowest_mixture_of_other_formulas": [{"formula": "LaNi3Zn2", "space_group": "P6/mmm", "share_of_atoms": 0.5, "formation_energy_eV_per_atom": -0.365, "structure_is_by_analogy": true}, {"formula": "LaNi2Zn3", "space_group": "P6/mmm", "share_of_atoms": 0.5, "formation_energy_eV_per_atom": -0.367, "structure_is_by_analogy": true}], "energy_above_that_mixture_meV_per_atom": 31}, "notes_on_the_results": {"notes": ["The relaxed crystal is itself among the listed phases, one from OQMD.", "No lower state came from starting with parallel or opposed spins."]}, "run_times": {"relaxation_and_ground_state": ["The learned potential PET-OMat, first guess at the structure, which DFT may not use (12 atoms): 10 s on 4 vCPUs (Intel Xeon).", "r²SCAN single point, 10 runs (12 atoms): from 13 s (168 k-points, light settings) to 44 s (168 k-points, spin-polarised, light settings) on 4 vCPUs (AMD EPYC), summing to 3.9 min.", "r²SCAN single point, 3 runs (24 atoms, spin-polarised, light settings): from 19 s (80 k-points) to 23 s (96 k-points) on 16 vCPUs (AMD EPYC), summing to 64 s.", "r²SCAN relaxation (12 atoms, 210 k-points, 6 steps): 14 s on 16 vCPUs (AMD EPYC).", "r²SCAN single point with band energies (12 atoms, 252 k-points, bands at 225 k-points): 15 s on 16 vCPUs (AMD EPYC).", "Together these used 41 vCPU-minutes."]}}